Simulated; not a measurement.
{"formula": "Pt6Ga8Al", "space_group": "R-3", "property": "electric field gradients and quadrupole couplings", "method": {"name": "r²SCAN", "program": "dft", "known_error": "These runs use's own PAW data, which differ from the ground state's."}, "notes": ["The gradients are for atoms at rest. Vzz is the tensor's principal value of largest size. A coupling is the size of eQVzz/h, for the isotope's tabulated quadrupole moment Q (Stone, IAEA, INDC(NDS)-0833, 2021). A site's number counts its element's sites in the structure's order.", "Spin–orbit coupling is left out, which can move the gradients at and beside Pt. In our tests it moved some heavy elements' by next to nothing, and Bi's in Bi₂Se₃ by over half.", "We haven't compared a gradient at Pt with measurement, so the known error doesn't cover it."], "caution": "Some of these results are doubtful; see the notes after them.", "values": {"sites": {"Pt": {"Vzz_1e21_V_per_m2": -1.81, "asymmetry": 0.24, "Vzz_axis": "along c (towards a neighbouring Ga)"}, "Ga1": {"Vzz_1e21_V_per_m2": 12.8, "asymmetry": 0.0, "isotope": "69Ga", "quadrupole_coupling_size_MHz": 52.8, "highest_NQR_line_MHz": 26.4}, "Ga2": {"Vzz_1e21_V_per_m2": -7.62, "asymmetry": 0.22, "isotope": "69Ga", "quadrupole_coupling_size_MHz": 31.5, "highest_NQR_line_MHz": 15.9}, "Al": {"Vzz_1e21_V_per_m2": 4.46, "asymmetry": 0.0, "isotope": "27Al", "quadrupole_coupling_size_MHz": 15.8, "highest_NQR_line_MHz": 4.75}}}, "structure": {"cell": {"a": 7.364, "c": 15.616}, "sites": [["Pt", "18f", -0.0003, 0.332, 0.0544], ["Ga", "6c", 0, 0, 0.3328], ["Ga", "18f", 0.0019, 0.6727, 0.1187], ["Al", "3a", 0, 0, 0]], "relaxed_in": "r²SCAN", "starting_structure": "a calculated one from the Alexandria database"}, "ground_state": {"method": "r²SCAN", "program": "dft", "energy_above_hull_meV_per_atom": 22, "magnetic_order": "none"}, "notes_on_the_results": {"notes": ["At Pt, a coarser mesh of k-points changes the gradient by 11%.", "By Löwdin's projections in the DFT code, Pt's d orbitals hold 9.02 electrons, and dxy + dx²−y² − (dxz + dyz)/2 − dz² is +0.02, with z along the axis of Vzz. These counts move charge from anions to cations, so they compare only between sites with like neighbours, and to about 0.03 electron. A positive imbalance makes Vzz more positive, but uneven p orbitals, which aren't counted, often outweigh it.", "The gradient at Pt is what is left of large parts that cancel.", "At Ga1, Ga2 and Al, a coarser mesh of k-points may change the gradient by up to a quarter, or by 0.04 × 10²¹ V/m² where it is small."]}, "run_times": {"this_property": ["r²SCAN single point with electric field gradients (15 atoms, 784 k-points): 68 s on 4 vCPUs (Intel Xeon).", "r²SCAN single point with electric field gradients on a coarser k-mesh as a check (15 atoms, 448 k-points): 63 s on 4 vCPUs (Intel Xeon).", "r²SCAN single point (15 atoms, 448 k-points): 28 s on 16 vCPUs (Intel Xeon).", "Together these used 16 vCPU-minutes."]}}